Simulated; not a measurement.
{"formula": "ZrSnS3", "space_group": "Pnma", "property": "point defect", "of": {"defect": "Zr on Sn's site"}, "method": {"name": "DD-RSH-CAM supercell at one k-point, with the atoms held where r²SCAN+rVV10 left them after a search in PBEsol, and corrected for its size", "program": "VASP 6.6.1, with our DFT code for the band gap and the permittivities, and pydefect 0.10.1 for the correction"}, "notes": ["Charges from +2 to −2 were calculated, in a supercell of 60 atoms whose images lie 10.0 Å apart. There, at one mean-value k-point, away from Γ, VASP relaxed 20 defect structures with PBEsol, and then, with r²SCAN+rVV10, the best at each charge that the defect held. A relaxation stops, often at its first step in the second functional, once it is predicted to gain under 4 meV more in the first or 8 meV in the second, and that gain is counted. One that runs out of steps may have up to 50 meV left. The size correction (after Kumagai and Oba) uses a static permittivity of 16 to 31 by axis.", "Where Zr has a partly filled d or f shell, its levels are less sure, since its structures and spins come from semilocal functionals, and a hybrid too can misplace such a shell.", "Only the nearest neighbours are listed, so longer bonds may be left out.", "The remaining notes are on the crystal's structure and ground state.", "The gap in r²SCAN+rVV10 is typically 20 to 30% too narrow, by our tests."], "caution": "Some of these results are doubtful; see the notes after them.", "values": {"host_band_gap_eV": 1.64, "stable_charges": [2, 1, 0], "transition_levels": [{"charges": "+2/+1", "above_valence_band_eV": 1.11, "below_conduction_band_eV": 0.53}, {"charges": "+1/0", "above_valence_band_eV": null, "below_conduction_band_eV": null}]}, "structure": {"cell": {"a": 9.303, "b": 3.728, "c": 13.83}, "sites": [["Zr", "4c", 0.1622, 0.25, 0.0484], ["Sn", "4c", 0.0445, 0.25, 0.6715], ["S", "4c", 0.0113, 0.25, 0.8921], ["S", "4c", 0.1702, 0.25, 0.4928], ["S", "4c", 0.2719, 0.25, 0.2167]], "relaxed_in": "r²SCAN+rVV10", "starting_structure": "a measured one from the Crystallography Open Database"}, "ground_state": {"method": "r²SCAN+rVV10", "program": "our DFT code", "energy_above_hull_meV_per_atom": 0, "magnetic_order": "none"}, "notes_on_the_results": {"notes": ["VASP then ran DD-RSH-CAM on five of the defect's structures and on the perfect cell, with the atoms held. Those are the states that were stable in r²SCAN or might become so, with any other spin that lay lowest in PBEsol but that neither of the two could hold, and the hybrid hasn't tested any other charge. The valence-band top is the perfect cell's highest level, moved by r²SCAN's step from its k-point to the true top, and the gap of 1.6 eV is DD-RSH-CAM's by our DFT code. These values leave out spin–orbit coupling, which hardly changes the ground state's gap. DD-RSH-CAM's share of exact exchange falls from 100% at short range to 12% at long range, which is the inverse of the crystal's electronic permittivity, and is half way between at 0.4 Å. Where a band edge is made of d levels whose shell isn't full, DD-RSH-CAM's gap can be far too wide: by 1 to 3 eV in the monoxides from MnO to NiO (Liu et al., 2020, J. Phys.: Condens. Matter 32, 015502). In our tests it is 0.7 eV too wide in TiO₂, whose shell is empty, and in LiCoO₂, whose cobalt has no moment, it is 6.5 eV where HSE06 gives 4.2.", "A carrier is widely spread in the hybrid. In so small a cell its exchange with itself and the size correction then make its level too deep, so that isn't settled.", "A charge of −1 isn't counted, since its last carriers are probably the band's own, which only so small a cell holds near the defect.", "As the Fermi level rises through the gap, the defect's charge seems to go from +2 to +1, then 0, then −1. (+2/+1) lies 1.11 eV above the valence-band top and 0.53 eV below the conduction-band bottom. (+1/0) isn't settled, and came out 1.28 eV above the valence-band top and 0.36 eV below the conduction-band bottom. (0/−1) isn't settled, and came out 1.60 eV above the valence-band top and 0.05 eV below the conduction-band bottom.", "Counting from the valence-band top, the study from r²SCAN+rVV10's energies, in HSE06's gap of 1.5 eV, has (+2/+1) at 1.00 eV; (+1/0) not settled. That puts (+2/+1) 0.53 eV below HSE06's conduction-band bottom.", "At a charge of +2, it has 5 S at 2.39 to 2.62 Å, where Sn had 4 S at 2.60 to 3.07 Å (of which 1 S is now 4.20 Å away), and lies 1.1 Å off the site, and 2 S atoms have moved 0.8 Å towards the defect's site. At a charge of +1, with one unpaired electron and 61% of the atoms' spin on two Zr, it has 5 S at 2.40 to 2.60 Å, where Sn had 4 S at 2.60 to 3.07 Å (of which 1 S is now 4.25 Å away), and lies 1.2 Å off the site, and 2 S atoms have moved 0.8 Å towards the defect's site. At a charge of 0, it has 5 S at 2.41 to 2.62 Å, where Sn had 4 S at 2.60 to 3.07 Å (of which 1 S is now 4.29 Å away), and lies 1.3 Å off the site, and 2 S atoms have moved 0.8 Å towards the defect's site. At a charge of −1, with one unpaired electron and 73% of the atoms' spin on three Zr, it has 5 S at 2.43 to 2.64 Å, where Sn had 4 S at 2.60 to 3.07 Å (of which 1 S is now 4.27 Å away), and lies 1.2 Å off the site, and 2 S atoms have moved 0.7 to 0.8 Å towards the defect's site.", "At a charge of −1 a carrier has a wide orbital, which in so small a cell gains up to 0.19 eV too much by exchange with itself, so it may be bound that much less."], "on_the_method": {"known_error": "This sort of defect wasn't checked systematically, but donors' levels deeper than 0.1 eV were 0.4 eV from measured ones on average, and anion vacancies' 0.2 eV."}}, "run_times": {"this_property": ["Our DFT code, r²SCAN DFPT permittivity and Born charges with their ground state (20 atoms, 60 k-points, further k-points of its own for the field's response): 95 s on 16 vCPUs (AMD EPYC).", "Our DFT code, RPA@r²SCAN dielectric matrix at one q-point with its ground state (20 atoms, 3 k-points, 2,001 empty bands, 150 eV screening cutoff): 86 s on 16 vCPUs (AMD EPYC).", "Our DFT code, DD-RSH-CAM single point (20 atoms, 32 k-points): 1.9 min on 32 vCPUs (AMD EPYC).", "Our DFT code, DD-RSH-CAM's screened stand-in single point with band energies (20 atoms, 32 k-points, bands at 3 k-points): 2.8 min on 32 vCPUs (AMD EPYC).", "Our DFT code, r²SCAN single point, 2 runs (20 atoms): 8 s (20 k-points) and 48 s (84 k-points) on 4 vCPUs.", "Our DFT code, r²SCAN single point with band energies (20 atoms, 20 k-points, bands at 93 k-points): 15 s on 16 vCPUs (AMD EPYC).", "Our DFT code, r²SCAN single point with band energies (20 atoms, 20 k-points, bands at 14 k-points): 28 s on 4 vCPUs (Intel Xeon).", "Our DFT code, HSE06 single point with band energies (20 atoms, 32 k-points, bands at 3 k-points): 2.9 min on 32 vCPUs (AMD EPYC).", "Our DFT code, r²SCAN single point with band energies (20 atoms, 48 k-points, bands at 4 k-points): 16 s on 4 vCPUs (AMD EPYC).", "Our DFT code, r²SCAN DFPT Γ-point phonons, permittivity and Born charges with their ground state (20 atoms, 60 k-points, further k-points of its own for the field's response): 2.4 min on 16 vCPUs (AMD EPYC).", "pydefect, finite-size charge corrections, 24 runs: 2 to 3 s each on 4 vCPUs (AMD EPYC), summing to 62 s.", "Its runs, timed or not, include those on the perfect crystal, and the semilocal search for the defect's structures."]}}